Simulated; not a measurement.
{"formula": "YAgGe2", "space_group": "P2_1/m", "property": "plasma frequency and Fermi velocity", "method": {"name": "r²SCAN", "program": "The DFT code and BoltzTraP2 26.3.1", "known_error": "In our tests on 28 metals, its plasma frequencies missed the measured ones by 13% in the median and were mostly too high, most of all in the magnets Fe and FeSn, at 1.7 and 2.6 times the measured."}, "notes": ["BoltzTraP2 interpolated the bands from 7574 irreducible k-points. The sums over the Fermi surface are at 300 K, without spin–orbit coupling. The plasma frequency is Drude's, unscreened. All electrons are taken to have one mean free path λ, which isn't calculated. Correlations that make electrons heavier are left out."], "structure": {"cell": {"a": 4.253, "b": 4.271, "c": 9.195, "beta": 102.96}, "sites": [["Y", "2e", 0.0932, 0.25, 0.2052], ["Ag", "2e", 0.7279, 0.25, 0.4973], ["Ge", "2e", 0.3113, 0.25, 0.6762], ["Ge", "2e", 0.5693, 0.25, 0.9412]], "relaxed_in": "r²SCAN", "starting_structure": "a calculated one from the Alexandria database"}, "values": {"plasma_frequency_eV": 2.69, "rms_fermi_velocity_1e5_m_per_s": 5.35, "resistivity_times_mean_free_path_1e-16_ohm_m2": 39.0, "lowest_plasma_frequency_eV": 2.52, "highest_plasma_frequency_eV": 2.84, "resistivity_times_mean_free_path_along_best_axis_1e-16_ohm_m2": 34.9, "resistivity_times_mean_free_path_along_worst_axis_1e-16_ohm_m2": 42.1}, "ground_state": {"method": "r²SCAN", "program": "dft", "energy_above_hull_meV_per_atom": 94, "magnetic_order": "none"}, "notes_on_the_results": {"notes": ["The plasma frequency is 2.84 eV along b, 2.69 at 23° from [10−1] and 2.52 at 18° from [101], with a root mean square of 2.69. On their own k-mesh, these sums have 0.20 states per eV and atom at the Fermi level.", "The resistivity times λ is 34.9 × 10⁻¹⁶ Ω m² along b, 40.7 at 5° from the normal to the bc plane and 42.1 at 5° from c, with a harmonic mean of 39.0."]}, "run_times": {"this_property": ["r²SCAN single point with band energies, 14 runs (8 atoms, 270 k-points): from 8 s (bands at 140 k-points) to 48 s (bands at 1,515 k-points) on 16 vCPUs, summing to 4.8 min.", "BoltzTraP2, band interpolation and Boltzmann transport, 4 runs (8 atoms, 4 bands): from 3 s (140 irreducible k-points) to 42 s (2,644 irreducible k-points) on 4 vCPUs (AMD EPYC), summing to 55 s.", "BoltzTraP2, band interpolation and Boltzmann transport (8 atoms, 4 bands, 7,574 irreducible k-points): 2.2 min on 32 vCPUs (Intel Xeon).", "Together these used 2.5 vCPU-hours."]}}